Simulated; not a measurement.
{"formula": "Ca2CrVO6", "space_group": "P2_1/c", "property": "band gap", "method": {"name": "HSE06, without phonons or spin–orbit coupling", "program": "dft", "known_error": "In our tests on 44 magnetic insulators of 3d metals, HSE06 missed the measured gap, mostly an edge of absorption, by 0.7 eV on average, and was usually too wide."}, "notes": ["Coordinates of k are in the reciprocal axes of the conventional cell.", "The remaining notes are on the crystal's structure and ground state.", "r²SCAN+U can choose the wrong magnetic order, or give one to a crystal that really has none."], "values": {"band_gap_eV": 2.02, "gap_type": "indirect", "valence_top_at": "zone-boundary point k = (0.5, 0.5, 0)", "conduction_bottom_at": "Γ", "least_direct_gap_eV": 2.22, "least_direct_gap_at": "zone-boundary point k = (0.5, 0.5, −0.5)", "sizes_of_the_largest_moments_within_atomic_spheres_μB": {"Cr": 2.35}}, "structure": {"cell": {"a": 5.29, "b": 5.354, "c": 9.18, "beta": 125.14}, "sites": [["Ca", "4e", 0.2569, 0.0397, 0.7495], ["Cr", "2a", 0, 0, 0], ["V", "2d", 0.5, 0, 0.5], ["O", "4e", 0.1872, 0.014, 0.2559], ["O", "4e", 0.2522, 0.7057, 0.0352], ["O", "4e", 0.332, 0.2174, 0.0364]], "relaxed_in": "r²SCAN+U (U = 1 eV on Cr and 1 eV on V)", "starting_structure": "a calculated one from the Alexandria database"}, "ground_state": {"method": "r²SCAN+U", "program": "dft", "energy_above_hull_meV_per_atom": 41, "band_gap_eV": 0.98, "magnetic_order": "antiferromagnetic"}, "run_times": {"this_property": ["HSE06 single point with band energies (20 atoms, 36 k-points, bands at 8 k-points, spin-polarised): 95 s on 16 vCPUs (AMD EPYC)."]}}